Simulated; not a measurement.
{"series": "On α-AlF₃(01-12) at its fivefold site, one Al atom takes one acnac after another", "what_changes": "their number", "about": "These values are gathered from the members' own records, and the series may have further members that aren't given here. A pair of members is compared in the methods that have both. The methods disagree on it if two put it in opposite orders, each by more than any stated margin, and it's otherwise too close to tell if one is within that margin. Signs are counted likewise. A percentage is null where the mean size is within the margin. Agreement between methods doesn't show that they're right.", "quantities": [{"quantity": "the energy to take up the last ligand from its acid, in eV", "methods_and_checks": ["A model of a step in thermal atomic layer etching. Materials and reagents are varied systematically, so this pair needn't be a known or workable etch. Each value is the energy of its equation's right side less the left, so a large positive one is a very unfavourable step. What isn't in square brackets is a gas. Each gas is the one written molecule, though some would condense or form dimers, as those of Al and Ga do strongly. Plane-wave PAW DFT, with no zero-point terms. Learned potentials proposed the structures, r²SCAN+rVV10 converged them, and any other method is a single point on those. RPBE has no dispersion term, so can put a state that dispersion binds, as it does a large adsorbed molecule, far too high. This sort missed our check against the temperatures at which chlorosilanes and TiCl₄ begin to etch fluoride powders, which tests only an order. Over 17 cases, the energy of an atom's whole removal from one flat face in r²SCAN+rVV10 put 28 of 38 like pairs (74%) in the measured order, where the mark was 75% and chance gives 50%. Those cases rest on seven slabs, and no other ligand or sort of surface was tested. With two or more ligands on the atom, one search alone can miss a far lower form. "], "members": [{"member": "1", "note": "[surface] + Hacnac → [Al with 1 acnac] + HF. acnac is 4-iminopent-2-en-2-olate.", "r²SCAN+rVV10": -1.07, "HSE06-D3(BJ)": -1.0, "rev-vdW-DF2": -0.86, "RPBE": 0.18, "ωB97M-V": -1.13}, {"member": "2", "note": "[Al with 1 acnac] + Hacnac → [Al with 2 acnac] + HF. acnac is 4-iminopent-2-en-2-olate. By a learned potential, the surface with 2 acnac on its Al atom and 2 F fewer is metastable by about 1.3 eV.", "r²SCAN+rVV10": 0.44, "HSE06-D3(BJ)": 0.52, "rev-vdW-DF2": 0.51, "RPBE": 1.84, "ωB97M-V": 0.28}, {"member": "3", "note": "[Al with 2 acnac] + Hacnac → [Al with 3 acnac] + HF. With 3 acnac, the Al atom has moved 5.3 Å from its site, and is already partly removed. acnac is 4-iminopent-2-en-2-olate. By a learned potential, the surface with 3 acnac on its Al atom and 3 F fewer is metastable by about 1.7 eV.", "r²SCAN+rVV10": 1.41, "HSE06-D3(BJ)": 1.15, "rev-vdW-DF2": 1.24, "RPBE": 1.71, "ωB97M-V": 1.26}], "agreement": {"margin": 0.03, "all methods but RPBE": {"on_each_member's_sign": {"agree": 3, "disagree": 0}, "on_each_pair's_order": {"agree": 3, "disagree": 0}}, "all methods": {"on_each_member's_sign": {"agree": 2, "disagree": 1}, "on_each_pair's_order": {"agree": 2, "disagree": 1}}, "HSE06-D3(BJ) against r²SCAN+rVV10": {"on_each_member's_sign": {"agree": 3, "disagree": 0}, "on_each_pair's_order": {"agree": 3, "disagree": 0}, "mean_difference": -0.0367, "mean_absolute_difference_as_percent_of_the_mean_size": 14.0, "mean_absolute_difference_in_changes_between_members_as_percent_of_their_mean_size": 13.7}, "rev-vdW-DF2 against r²SCAN+rVV10": {"on_each_member's_sign": {"agree": 3, "disagree": 0}, "on_each_pair's_order": {"agree": 3, "disagree": 0}, "mean_difference": 0.0367, "mean_absolute_difference_as_percent_of_the_mean_size": 15.4, "mean_absolute_difference_in_changes_between_members_as_percent_of_their_mean_size": 15.3}, "ωB97M-V against r²SCAN+rVV10": {"on_each_member's_sign": {"agree": 3, "disagree": 0}, "on_each_pair's_order": {"agree": 3, "disagree": 0}, "mean_difference": -0.123, "mean_absolute_difference_as_percent_of_the_mean_size": 12.7, "mean_absolute_difference_in_changes_between_members_as_percent_of_their_mean_size": 4.0}, "RPBE against r²SCAN+rVV10": {"on_each_member's_sign": {"agree": 2, "disagree": 1}, "on_each_pair's_order": {"agree": 2, "disagree": 1}, "mean_difference": 0.983, "mean_absolute_difference_as_percent_of_the_mean_size": 101.0, "mean_absolute_difference_in_changes_between_members_as_percent_of_their_mean_size": 44.4}}}, {"quantity": "the energy for the atom to leave with its ligands, in eV", "methods_and_checks": ["A model of a step in thermal atomic layer etching. Materials and reagents are varied systematically, so this pair needn't be a known or workable etch. Each value is the energy of its equation's right side less the left, so a large positive one is a very unfavourable step. What isn't in square brackets is a gas. Each gas is the one written molecule, though some would condense or form dimers, as those of Al and Ga do strongly. Plane-wave PAW DFT, with no zero-point terms. Learned potentials proposed the structures, r²SCAN+rVV10 converged them, and any other method is a single point on those. RPBE has no dispersion term, so can put a state that dispersion binds, as it does a large adsorbed molecule, far too high. This sort missed our check against the temperatures at which chlorosilanes and TiCl₄ begin to etch fluoride powders, which tests only an order. Over 17 cases, the energy of an atom's whole removal from one flat face in r²SCAN+rVV10 put 28 of 38 like pairs (74%) in the measured order, where the mark was 75% and chance gives 50%. Those cases rest on seven slabs, and no other ligand or sort of surface was tested. With two or more ligands on the atom, one search alone can miss a far lower form. "], "members": [{"member": "1", "note": "[Al with 1 acnac] → [vacancy] + AlF₂(acnac). In r²SCAN+rVV10 the vacancy can heal by 0.7 eV.", "r²SCAN+rVV10": 5.68, "HSE06-D3(BJ)": 5.14, "rev-vdW-DF2": 4.68, "RPBE": 2.27, "ωB97M-V": 5.53}, {"member": "2", "note": "[Al with 2 acnac] → [vacancy] + AlF(acnac)₂. By a learned potential, the surface with 2 acnac on its Al atom and 2 F fewer is metastable by about 1.3 eV. In r²SCAN+rVV10 the vacancy can heal by 0.7 eV.", "r²SCAN+rVV10": 5.42, "HSE06-D3(BJ)": 4.81, "rev-vdW-DF2": 4.42, "RPBE": 0.91, "ωB97M-V": 5.42}, {"member": "3", "note": "[Al with 3 acnac] → [vacancy] + Al(acnac)₃. With 3 acnac, the Al atom has moved 5.3 Å from its site, and is already partly removed. By a learned potential, the surface with 3 acnac on its Al atom and 3 F fewer is metastable by about 1.7 eV. In r²SCAN+rVV10 the vacancy can heal by 0.7 eV.", "r²SCAN+rVV10": 4.49, "HSE06-D3(BJ)": 4.11, "rev-vdW-DF2": 3.68, "RPBE": 0.07, "ωB97M-V": 4.57}], "agreement": {"margin": 0.03, "all methods but RPBE": {"on_each_member's_sign": {"agree": 3, "disagree": 0}, "on_each_pair's_order": {"agree": 3, "disagree": 0}}, "all methods": {"on_each_member's_sign": {"agree": 3, "disagree": 0}, "on_each_pair's_order": {"agree": 3, "disagree": 0}}, "HSE06-D3(BJ) against r²SCAN+rVV10": {"on_each_member's_sign": {"agree": 3, "disagree": 0}, "on_each_pair's_order": {"agree": 3, "disagree": 0}, "mean_difference": -0.51, "mean_absolute_difference_as_percent_of_the_mean_size": 9.8, "mean_absolute_difference_in_changes_between_members_as_percent_of_their_mean_size": 19.3}, "rev-vdW-DF2 against r²SCAN+rVV10": {"on_each_member's_sign": {"agree": 3, "disagree": 0}, "on_each_pair's_order": {"agree": 3, "disagree": 0}, "mean_difference": -0.937, "mean_absolute_difference_as_percent_of_the_mean_size": 18.0, "mean_absolute_difference_in_changes_between_members_as_percent_of_their_mean_size": 16.0}, "ωB97M-V against r²SCAN+rVV10": {"on_each_member's_sign": {"agree": 3, "disagree": 0}, "on_each_pair's_order": {"agree": 3, "disagree": 0}, "mean_difference": -0.0233, "mean_absolute_difference_as_percent_of_the_mean_size": 1.5, "mean_absolute_difference_in_changes_between_members_as_percent_of_their_mean_size": 19.3}, "RPBE against r²SCAN+rVV10": {"on_each_member's_sign": {"agree": 3, "disagree": 0}, "on_each_pair's_order": {"agree": 3, "disagree": 0}, "mean_difference": -4.11, "mean_absolute_difference_as_percent_of_the_mean_size": 79.2, "mean_absolute_difference_in_changes_between_members_as_percent_of_their_mean_size": 92.4}}}, {"quantity": "the energy of the whole removal from this site, in eV", "methods_and_checks": ["A model of a step in thermal atomic layer etching. Materials and reagents are varied systematically, so this pair needn't be a known or workable etch. Each value is the energy of its equation's right side less the left, so a large positive one is a very unfavourable step. What isn't in square brackets is a gas. Each gas is the one written molecule, though some would condense or form dimers, as those of Al and Ga do strongly. Plane-wave PAW DFT, with no zero-point terms. Learned potentials proposed the structures, r²SCAN+rVV10 converged them, and any other method is a single point on those. RPBE has no dispersion term, so can put a state that dispersion binds, as it does a large adsorbed molecule, far too high. This sort missed our check against the temperatures at which chlorosilanes and TiCl₄ begin to etch fluoride powders, which tests only an order. Over 17 cases, the energy of an atom's whole removal from one flat face in r²SCAN+rVV10 put 28 of 38 like pairs (74%) in the measured order, where the mark was 75% and chance gives 50%. Those cases rest on seven slabs, and no other ligand or sort of surface was tested. With two or more ligands on the atom, one search alone can miss a far lower form. "], "members": [{"member": "1", "note": "[surface] + Hacnac → [vacancy] + AlF₂(acnac) + HF. In r²SCAN+rVV10 the vacancy can heal by 0.7 eV.", "r²SCAN+rVV10": 4.61, "HSE06-D3(BJ)": 4.14, "rev-vdW-DF2": 3.81, "RPBE": 2.45, "ωB97M-V": 4.39}, {"member": "2", "note": "[surface] + 2 Hacnac → [vacancy] + AlF(acnac)₂ + 2 HF. In r²SCAN+rVV10 the vacancy can heal by 0.7 eV.", "r²SCAN+rVV10": 4.79, "HSE06-D3(BJ)": 4.33, "rev-vdW-DF2": 4.07, "RPBE": 2.93, "ωB97M-V": 4.57}, {"member": "3", "note": "[surface] + 3 Hacnac → [vacancy] + Al(acnac)₃ + 3 HF. In r²SCAN+rVV10 the vacancy can heal by 0.7 eV.", "r²SCAN+rVV10": 5.27, "HSE06-D3(BJ)": 4.78, "rev-vdW-DF2": 4.56, "RPBE": 3.8, "ωB97M-V": 4.96}], "agreement": {"margin": 0.03, "all methods but RPBE": {"on_each_member's_sign": {"agree": 3, "disagree": 0}, "on_each_pair's_order": {"agree": 3, "disagree": 0}}, "all methods": {"on_each_member's_sign": {"agree": 3, "disagree": 0}, "on_each_pair's_order": {"agree": 3, "disagree": 0}}, "HSE06-D3(BJ) against r²SCAN+rVV10": {"on_each_member's_sign": {"agree": 3, "disagree": 0}, "on_each_pair's_order": {"agree": 3, "disagree": 0}, "mean_difference": -0.473, "mean_absolute_difference_as_percent_of_the_mean_size": 9.7, "mean_absolute_difference_in_changes_between_members_as_percent_of_their_mean_size": 4.5}, "rev-vdW-DF2 against r²SCAN+rVV10": {"on_each_member's_sign": {"agree": 3, "disagree": 0}, "on_each_pair's_order": {"agree": 3, "disagree": 0}, "mean_difference": -0.743, "mean_absolute_difference_as_percent_of_the_mean_size": 15.2, "mean_absolute_difference_in_changes_between_members_as_percent_of_their_mean_size": 13.6}, "ωB97M-V against r²SCAN+rVV10": {"on_each_member's_sign": {"agree": 3, "disagree": 0}, "on_each_pair's_order": {"agree": 3, "disagree": 0}, "mean_difference": -0.25, "mean_absolute_difference_as_percent_of_the_mean_size": 5.1, "mean_absolute_difference_in_changes_between_members_as_percent_of_their_mean_size": 13.6}, "RPBE against r²SCAN+rVV10": {"on_each_member's_sign": {"agree": 3, "disagree": 0}, "on_each_pair's_order": {"agree": 3, "disagree": 0}, "mean_difference": -1.83, "mean_absolute_difference_as_percent_of_the_mean_size": 37.4, "mean_absolute_difference_in_changes_between_members_as_percent_of_their_mean_size": 104.5}}}, {"quantity": "the energy of the whole removal from the bulk crystal, in eV", "methods_and_checks": ["A model of a step in thermal atomic layer etching. Materials and reagents are varied systematically, so this pair needn't be a known or workable etch. Each value is the energy of its equation's right side less the left, so a large positive one is a very unfavourable step. What isn't in square brackets is a gas. Each gas is the one written molecule, though some would condense or form dimers, as those of Al and Ga do strongly. Plane-wave PAW DFT, with no zero-point terms. Learned potentials proposed the structures, r²SCAN+rVV10 converged them, and any other method is a single point on those. RPBE has no dispersion term, so can put a state that dispersion binds, as it does a large adsorbed molecule, far too high. This sort missed our check against the temperatures at which chlorosilanes and TiCl₄ begin to etch fluoride powders, which tests only an order. Over 17 cases, the energy of an atom's whole removal from one flat face in r²SCAN+rVV10 put 28 of 38 like pairs (74%) in the measured order, where the mark was 75% and chance gives 50%. Those cases rest on seven slabs, and no other ligand or sort of surface was tested. With two or more ligands on the atom, one search alone can miss a far lower form. "], "members": [{"member": "1", "note": "[Al's share of the crystal] + Hacnac → AlF₂(acnac) + HF.", "r²SCAN+rVV10": 2.35, "HSE06-D3(BJ)": 2.04, "rev-vdW-DF2": 1.89, "RPBE": 1.02, "ωB97M-V": 2.18}, {"member": "2", "note": "[Al's share of the crystal] + 2 Hacnac → AlF(acnac)₂ + 2 HF.", "r²SCAN+rVV10": 2.53, "HSE06-D3(BJ)": 2.23, "rev-vdW-DF2": 2.14, "RPBE": 1.51, "ωB97M-V": 2.36}, {"member": "3", "note": "[Al's share of the crystal] + 3 Hacnac → Al(acnac)₃ + 3 HF.", "r²SCAN+rVV10": 3.0, "HSE06-D3(BJ)": 2.68, "rev-vdW-DF2": 2.64, "RPBE": 2.38, "ωB97M-V": 2.76}], "agreement": {"margin": 0.03, "all methods but RPBE": {"on_each_member's_sign": {"agree": 3, "disagree": 0}, "on_each_pair's_order": {"agree": 3, "disagree": 0}}, "all methods": {"on_each_member's_sign": {"agree": 3, "disagree": 0}, "on_each_pair's_order": {"agree": 3, "disagree": 0}}, "HSE06-D3(BJ) against r²SCAN+rVV10": {"on_each_member's_sign": {"agree": 3, "disagree": 0}, "on_each_pair's_order": {"agree": 3, "disagree": 0}, "mean_difference": -0.31, "mean_absolute_difference_as_percent_of_the_mean_size": 11.8, "mean_absolute_difference_in_changes_between_members_as_percent_of_their_mean_size": 3.1}, "rev-vdW-DF2 against r²SCAN+rVV10": {"on_each_member's_sign": {"agree": 3, "disagree": 0}, "on_each_pair's_order": {"agree": 3, "disagree": 0}, "mean_difference": -0.403, "mean_absolute_difference_as_percent_of_the_mean_size": 15.4, "mean_absolute_difference_in_changes_between_members_as_percent_of_their_mean_size": 15.4}, "ωB97M-V against r²SCAN+rVV10": {"on_each_member's_sign": {"agree": 3, "disagree": 0}, "on_each_pair's_order": {"agree": 3, "disagree": 0}, "mean_difference": -0.193, "mean_absolute_difference_as_percent_of_the_mean_size": 7.4, "mean_absolute_difference_in_changes_between_members_as_percent_of_their_mean_size": 10.8}, "RPBE against r²SCAN+rVV10": {"on_each_member's_sign": {"agree": 3, "disagree": 0}, "on_each_pair's_order": {"agree": 3, "disagree": 0}, "mean_difference": -0.99, "mean_absolute_difference_as_percent_of_the_mean_size": 37.7, "mean_absolute_difference_in_changes_between_members_as_percent_of_their_mean_size": 109.2}}}]}